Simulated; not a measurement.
{"formula": "Nb3V2B6", "space_group": "Cmmm", "property": "electric field gradients and quadrupole couplings", "method": {"name": "r²SCAN", "program": "dft", "known_error": "In our tests on 74 crystals, 83 quadrupole couplings of various elements lay typically 10% from the measured ones, and within 25% four times in five, though small ones can be far off."}, "notes": ["The gradients are for atoms at rest. Vzz is the tensor's principal value of largest size. A coupling is the size of eQVzz/h, for the isotope's tabulated quadrupole moment Q (Stone, IAEA, INDC(NDS)-0833, 2021). A site's number counts its element's sites in the structure's order."], "caution": "Some of these results are doubtful; see the notes after them.", "values": {"sites": {"Nb1": {"Vzz_1e21_V_per_m2": 4.1, "asymmetry": 0.3, "isotope": "93Nb", "quadrupole_coupling_size_MHz": 31.7, "highest_NQR_line_MHz": 5.25}, "Nb2": {"Vzz_1e21_V_per_m2": 2.29, "asymmetry": 0.01, "isotope": "93Nb", "quadrupole_coupling_size_MHz": 17.7, "highest_NQR_line_MHz": 2.95}, "V": {"Vzz_1e21_V_per_m2": -1.55, "asymmetry": 0.88, "isotope": "51V", "quadrupole_coupling_size_MHz": 1.95, "highest_NQR_line_MHz": 0.383}, "B1": {"Vzz_1e21_V_per_m2": -0.19, "asymmetry": 0.96, "Vzz_axis": "along b", "isotope": "11B", "quadrupole_coupling_size_MHz": 0.191, "highest_NQR_line_MHz": 0.109}, "B2": {"Vzz_1e21_V_per_m2": 0.25, "asymmetry": 0.95, "Vzz_axis": "along b", "isotope": "11B", "quadrupole_coupling_size_MHz": 0.244, "highest_NQR_line_MHz": 0.139}, "B3": {"Vzz_1e21_V_per_m2": -0.18, "asymmetry": 0.69, "Vzz_axis": "along c", "isotope": "11B", "quadrupole_coupling_size_MHz": 0.181, "highest_NQR_line_MHz": 0.098}}}, "structure": {"cell": {"a": 3.08, "b": 22.167, "c": 3.218}, "sites": [["Nb", "2a", 0, 0, 0], ["Nb", "4i", 0, 0.3809, 0], ["V", "4j", 0, 0.1982, 0.5], ["B", "4i", 0, 0.2723, 0], ["B", "4j", 0, 0.0846, 0.5], ["B", "4j", 0, 0.4586, 0.5]], "relaxed_in": "r²SCAN", "starting_structure": "a calculated one from the Open Quantum Materials Database"}, "ground_state": {"method": "r²SCAN", "program": "dft", "energy_above_hull_meV_per_atom": 43, "magnetic_order": "none"}, "notes_on_the_results": {"notes": ["By Löwdin's projections, B1's p orbital along the axis of Vzz holds 0.94 electrons, and the two across it 0.89 each on average; B2's p orbital along the axis of Vzz holds 0.89 electrons, and the two across it 0.87 each on average; B3's p orbital along the axis of Vzz holds 0.91 electrons, and the two across it 0.83 each on average. These counts move charge from anions to cations, so they compare only between sites with like neighbours, and to about 0.03 electron. In our tests an imbalance of under 0.2 electron followed the gradient poorly.", "At Nb1, Nb2 and V, a coarser mesh of k-points may change the gradient by up to a quarter, or by 0.04 × 10²¹ V/m² where it is small.", "Where the asymmetry is near 1, Vzz's sign and axis say little."]}, "run_times": {"this_property": ["r²SCAN single point with electric field gradients, 2 runs (11 atoms): 8 s (960 k-points) and 11 s (2,340 k-points) on 16 vCPUs (AMD EPYC).", "r²SCAN single point (11 atoms, 960 k-points): 8 s on 16 vCPUs (AMD EPYC).", "Together these used 7.2 vCPU-minutes."]}}